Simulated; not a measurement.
{"formula": "Lu2W3O12", "space_group": "Pbcn", "property": "spin–orbit splittings at the band edges", "method": {"name": "r²SCAN with spin–orbit coupling", "program": "dft", "known_error": "In our tests on 11 semiconductors with no atom heavier than tellurium, r²SCAN's split-off energies were typically 5% under the measured ones (in Carrier and Wei, arXiv:cond-mat/0403409), while its gaps are usually too narrow, and its spin splittings have had only one test against measurement (Sakano et al., arXiv:1205.3005)."}, "notes": ["The bands, and so the gap, were made self-consistent with spin–orbit coupling, with no atom moved.", "The crystal has an inversion, which with time reversal keeps every level twofold, so no band's spins are split.", "r²SCAN puts lutetium's filled 4f level too high, so it may form the valence top here or mix into it, where a real crystal's doesn't.", "Coordinates of k are in the reciprocal axes of the conventional cell.", "The remaining notes are on the crystal's structure and ground state.", "In a wide-gap oxide of Ti, V, Nb, Ta, Mo or W, the gap in r²SCAN is typically 0 to 15% below the measured edge of absorption, by our tests.", "With spin–orbit coupling a gap in r²SCAN is usually too narrow, so it needn't be nearer the real one than the gap without."], "caution": "The crystal's structure or ground state is in some doubt; see the notes after the results.", "structure": {"cell": {"a": 13.833, "b": 9.913, "c": 10.015}, "sites": [["Lu", "8d", 0.1181, 0.2493, 0.0328], ["W", "4c", 0, 0.9743, 0.25], ["W", "8d", 0.1435, 0.3927, 0.3839], ["O", "8d", 0.0312, 0.3206, 0.4302], ["O", "8d", 0.0616, 0.1285, 0.8672], ["O", "8d", 0.0851, 0.0783, 0.1664], ["O", "8d", 0.1396, 0.4305, 0.9112], ["O", "8d", 0.1645, 0.3607, 0.212], ["O", "8d", 0.237, 0.3201, 0.4818]], "relaxed_in": "r²SCAN", "starting_structure": "a calculated one from the Materials Project"}, "values": {"r²SCAN_gap_without_the_coupling_eV": 5.12, "r²SCAN_gap_with_the_coupling_eV": 4.89, "valence_top_at": "near k = (0, 0, 0.33)", "conduction_bottom_at": "near k = (0.17, 0.5, 0)", "valence_spin_splitting_meV": 0, "valence_spin_splitting_coefficient_α_eV_Å": 0, "conduction_spin_splitting_meV": 0, "conduction_spin_splitting_coefficient_α_eV_Å": 0}, "ground_state": {"method": "r²SCAN", "program": "dft", "energy_above_hull_meV_per_atom": 0, "magnetic_order": "none"}, "notes_on_the_results": {"notes": ["Without the coupling, neither edge is a threefold level that lies clear of the other bands, so no split-off energy is given.", "The remaining notes are on the crystal's structure and ground state.", "The ground state's band edges weren't searched for again with spin–orbit coupling, so its gap with that may be too wide."]}, "run_times": {"this_property": ["r²SCAN+SOC single point with band energies (68 atoms, 8 k-points, with a search for the band edges over many further k-points): 87 s on 16 vCPUs (AMD EPYC)."]}}